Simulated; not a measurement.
{"series": "C atoms through openings in monolayer 1H-WSe₂", "what_changes": "the opening", "about": "These values are gathered from the members' own records, and the series may have further members that aren't given here. A pair of members is compared in the methods that have both. The methods disagree on it if two put it in opposite orders, each by more than any stated margin, and it's otherwise too close to tell if one is within that margin. Signs are counted likewise. A percentage is null where the mean size is within the margin. Agreement between methods doesn't show that they're right.", "quantities": [{"quantity": "the barrier for one neutral atom to pass through, from where it lands on the upper face (0 where it falls into the opening; a low one can hide a deep trap, as it leaves out the energy to get away), in eV", "methods_and_checks": ["Plane-wave PAW DFT in VASP 6.6.1, on a neutral, free-standing sheet. r²SCAN+rVV10 (in TaS₂ and NbS₂, rev-vdW-DF2) relaxed the minima and paths, which the learned potential PET-MAD-S 1.6 proposed, and the other functionals are single points at its structures. Energies are static, with no zero-point terms. This kind missed its only measured barrier: r²SCAN+rVV10 gives 4.2 eV for H through flat graphene, four times the 1.0 eV that one lab infers for it (Sun et al., arXiv:1912.09220), perhaps of another process. H's binding to graphene is within 3% of a value inferred from its lifetime on graphite, and Si's bond in graphene's vacancy within 4% of its imaged length. Six of seven observed sites or moments are right. The exception is H on h-BN, which is seen on B in a thin film, and here rests unbonded. Nothing is checked for the chalcogenides, or for a barrier at a defect. The search can miss a lower path or minimum. Two random cases that were searched again, harder and from another seed, gave the same within 1 meV, which is too few to say how often. The cell's size is still untested for atoms. The other functionals are at the main one's lattice constant, so part of their spread is strain. In graphene and h-BN, RPBE gains about 0.8 eV for each Å by which the sheet's bonds lengthen in all, which can be most of a low barrier, and rev-vdW-DF2 a third of that. "], "members": [{"member": "no defect", "note": "A trap lies on the path, out of which the atom has to climb about 3.2 eV in r²SCAN+rVV10, more than the barrier from above. In r²SCAN+rVV10 the top lies 1.3 eV under the free atom, so the barrier and any rate are only those of moving between two bound sites, and not of getting free. The top isn't a saddle, but the lowest point nearby at which the states of 0 and 2 μB cross in r²SCAN+rVV10, so this path changes its total spin there, and no rate is given. Only those two were calculated there. Each functional's energy is the mean of the two, with the weights at which r²SCAN+rVV10's forces cancel, and the top's moments, gaps and charge are those of the state of 0 μB. ", "r²SCAN+rVV10": 0.22, "HSE06+D3(BJ)": 0.24, "rev-vdW-DF2": 0.15, "RPBE+D3(0)": 0.19}, {"member": "one Se vacancy in the upper face", "note": "In r²SCAN+rVV10 the top lies 2.4 eV under the free atom, so the barrier and any rate are only those of moving between two bound sites, and not of getting free.", "r²SCAN+rVV10": 5.09, "HSE06+D3(BJ)": 5.19, "rev-vdW-DF2": 4.9, "RPBE+D3(0)": 4.84}, {"member": "two Se vacancies, one in each face and as close as they can be", "note": "In r²SCAN+rVV10 the top lies 7.9 eV under the free atom, so the barrier and any rate are only those of moving between two bound sites, and not of getting free.", "r²SCAN+rVV10": 0.29, "HSE06+D3(BJ)": 0.28, "rev-vdW-DF2": 0.35, "RPBE+D3(0)": 0.37}], "agreement": {"margin": 0.1, "all methods": {"on_each_member's_sign": {"agree": 3, "disagree": 0}, "on_each_pair's_order": {"agree": 2, "disagree": 0, "too_close_to_tell": 1}}, "HSE06+D3(BJ) against r²SCAN+rVV10": {"on_each_member's_sign": {"agree": 3, "disagree": 0}, "on_each_pair's_order": {"agree": 2, "disagree": 0, "too_close_to_tell": 1}, "mean_difference": 0.0367, "mean_absolute_difference_as_percent_of_the_mean_size": 2.3, "mean_absolute_difference_in_changes_between_members_as_percent_of_their_mean_size": 2.3}, "rev-vdW-DF2 against r²SCAN+rVV10": {"on_each_member's_sign": {"agree": 3, "disagree": 0}, "on_each_pair's_order": {"agree": 2, "disagree": 0, "too_close_to_tell": 1}, "mean_difference": -0.0667, "mean_absolute_difference_as_percent_of_the_mean_size": 5.7, "mean_absolute_difference_in_changes_between_members_as_percent_of_their_mean_size": 5.1}, "RPBE+D3(0) against r²SCAN+rVV10": {"on_each_member's_sign": {"agree": 3, "disagree": 0}, "on_each_pair's_order": {"agree": 2, "disagree": 0, "too_close_to_tell": 1}, "mean_difference": -0.0667, "mean_absolute_difference_as_percent_of_the_mean_size": 6.4, "mean_absolute_difference_in_changes_between_members_as_percent_of_their_mean_size": 6.8}}}, {"quantity": "the atom's binding energy in the deepest minimum that was found at the opening with the sheet's atoms in their places, from the free atom (positive where it binds), in eV", "methods_and_checks": ["Plane-wave PAW DFT in VASP 6.6.1, on a neutral, free-standing sheet. r²SCAN+rVV10 (in TaS₂ and NbS₂, rev-vdW-DF2) relaxed the minima and paths, which the learned potential PET-MAD-S 1.6 proposed, and the other functionals are single points at its structures. Energies are static, with no zero-point terms. This kind missed its only measured barrier: r²SCAN+rVV10 gives 4.2 eV for H through flat graphene, four times the 1.0 eV that one lab infers for it (Sun et al., arXiv:1912.09220), perhaps of another process. H's binding to graphene is within 3% of a value inferred from its lifetime on graphite, and Si's bond in graphene's vacancy within 4% of its imaged length. Six of seven observed sites or moments are right. The exception is H on h-BN, which is seen on B in a thin film, and here rests unbonded. Nothing is checked for the chalcogenides, or for a barrier at a defect. The search can miss a lower path or minimum. Two random cases that were searched again, harder and from another seed, gave the same within 1 meV, which is too few to say how often. The cell's size is still untested for atoms. The other functionals are at the main one's lattice constant, so part of their spread is strain. In graphene and h-BN, RPBE gains about 0.8 eV for each Å by which the sheet's bonds lengthen in all, which can be most of a low barrier, and rev-vdW-DF2 a third of that. "], "members": [{"member": "no defect", "note": "In r²SCAN+rVV10 a minimum with an atom of the sheet out of its place lies 0.5 eV deeper.", "r²SCAN+rVV10": 3.94, "HSE06+D3(BJ)": 4.12, "rev-vdW-DF2": 4.36, "RPBE+D3(0)": 3.87}, {"member": "one Se vacancy in the upper face", "r²SCAN+rVV10": 7.48, "HSE06+D3(BJ)": 7.66, "rev-vdW-DF2": 7.6, "RPBE+D3(0)": 7.31}, {"member": "two Se vacancies, one in each face and as close as they can be", "r²SCAN+rVV10": 8.23, "HSE06+D3(BJ)": 8.54, "rev-vdW-DF2": 8.17, "RPBE+D3(0)": 7.87}], "agreement": {"margin": 0.1, "all methods": {"on_each_member's_sign": {"agree": 3, "disagree": 0}, "on_each_pair's_order": {"agree": 3, "disagree": 0}}, "HSE06+D3(BJ) against r²SCAN+rVV10": {"on_each_member's_sign": {"agree": 3, "disagree": 0}, "on_each_pair's_order": {"agree": 3, "disagree": 0}, "mean_difference": 0.223, "mean_absolute_difference_as_percent_of_the_mean_size": 3.4, "mean_absolute_difference_in_changes_between_members_as_percent_of_their_mean_size": 3.0}, "rev-vdW-DF2 against r²SCAN+rVV10": {"on_each_member's_sign": {"agree": 3, "disagree": 0}, "on_each_pair's_order": {"agree": 3, "disagree": 0}, "mean_difference": 0.16, "mean_absolute_difference_as_percent_of_the_mean_size": 3.1, "mean_absolute_difference_in_changes_between_members_as_percent_of_their_mean_size": 11.2}, "RPBE+D3(0) against r²SCAN+rVV10": {"on_each_member's_sign": {"agree": 3, "disagree": 0}, "on_each_pair's_order": {"agree": 3, "disagree": 0}, "mean_difference": -0.2, "mean_absolute_difference_as_percent_of_the_mean_size": 3.1, "mean_absolute_difference_in_changes_between_members_as_percent_of_their_mean_size": 6.8}}}]}